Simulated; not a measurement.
{"formula": "Co4Rh5", "space_group": "I4/mmm", "property": "magnetocrystalline anisotropy and orbital moments", "method": {"name": "r²SCAN with spin–orbit coupling, in the projected form, by second variation, summed by tetrahedra, without the spins' canting", "program": "dft", "known_error": "On 20 ferromagnetic metals in our tests, given their measured structures and orders, it had the measured easy direction for 16 and the anisotropy constant within a factor of two for 10, but another order can reverse its sign. r²SCAN has no unique form for spins that can tilt. On 60 random magnets with small cells, in the DFT code but with smearing, older PAW data and coarser k-meshes, the spin–orbit part in its multicollinear form, which we trust less, differed from the projected form's by a median of 21%, and had the other sign for 6."}, "notes": ["The anisotropy is for 0 K, and includes the dipolar energy. We haven't tested the orbital moments against measurements.", "An element's sites are numbered as they come in the structure.", "The remaining notes are on the crystal's structure and ground state.", "r²SCAN puts the magnetic metals Cr, Fe and Co too low in energy beside many of their compounds, so one that has been made can seem unstable, most of all where that element is among its competing phases.", "r²SCAN can give a metal moments that are too large, or that the real one lacks, and can choose the wrong order."], "caution": "The crystal's structure or ground state is in some doubt; see the notes after the results.", "values": {"anisotropy_constant_MJ_per_m3": -0.89, "anisotropy_energy_meV_per_magnetic_atom": -0.16, "easy_plane_at_right_angles_to": "c", "direction_is_clear_of_the_k_point_error": true, "field_that_turns_it_out_of_the_plane_T": 1.8, "spin_magnetisation_T": 1.24, "orbital_moments_μB": {"spins along c": {"Co": 0.086, "Rh1": 0.069, "Rh2": 0.059}, "spins along a": {"Co": 0.09, "Rh1": 0.049, "Rh2": 0.057}}}, "structure": {"cell": {"a": 7.869, "c": 3.723}, "sites": [["Co", "8i", 0.3408, 0, 0], ["Rh", "2a", 0, 0, 0], ["Rh", "8h", 0.3303, 0.3303, 0]], "relaxed_in": "r²SCAN", "starting_structure": "a calculated one from the Alexandria database"}, "ground_state": {"method": "r²SCAN", "program": "dft", "energy_above_hull_meV_per_atom": 70, "magnetic_order": "ferromagnetic"}, "notes_on_the_results": {"notes": ["Spin–orbit coupling is added to the collinear state by second variation. In r²SCAN the spin moments within atomic spheres are Co 2.17, Rh1 0.75, Rh2 0.85 μB. The magnetic atoms are taken to be those of Co.", "The spins lie in the plane at right angles to c. Along c they cost 0.161 meV per magnetic atom more, so K = −0.89 MJ/m³, to within about 0.06 from the k-points and how they are summed.", "In meV per magnetic atom, the energy along a less that along c is made of −0.189 from spin–orbit coupling in second variation with smearing, +0.021 from removing the smearing and +0.007 from the dipolar fields between the atoms (without a sample's shape). Half the change in each element's spin–orbit energy is Co −0.004, Rh −0.174. That splits what two elements cause together equally between them, and would add up to the first part if second order were exact.", "Orbital moments are means over a site's atoms, projected on orthogonalised (Löwdin) atomic orbitals, in second variation, and positive where parallel to the atom's spin.", "As a magnet it has no easy axis, and so no magnetic hardness.", "The dipolar part is summed over the spin density of the run without spin–orbit coupling. It leaves out each atom's field on itself, taking an atom to be all the points that lie nearest to it.", "In its projected form, r²SCAN sees the spin density only along the direction that is being tested, so a tilt of the spins away from that direction has no exchange field. Symmetry lets the spins cant when they lie along some of these directions. The projected form leaves out the energy of that canting, which can exceed the whole anisotropy, and reverse its sign.", "The finest k-mesh has 9,720 points. The directions' energies are summed on it by tetrahedra, which have no smearing but converge more slowly with the k-mesh. The density, the spin and orbital moments and the elements' shares have a Gaussian smearing of 0.1 eV. The PAW data and the cutoff, of 561 eV, are the defaults of the DFT code.", "The remaining notes are on the crystal's structure and ground state.", "The ground state leaves out spin–orbit coupling, which is strong on Rh, and can change or remove the moments, and with them the order and any gap."]}, "run_times": {"this_property": ["r²SCAN single point (9 atoms, 360 k-points, spin-polarised): 46 s on 4 vCPUs (Intel Xeon).", "NumPy and SciPy, dipolar sum over the spin density: 9 s on 4 vCPUs (Intel Xeon).", "r²SCAN single point with force-theorem magnetic anisotropy, continued from the converged state, 2 runs (9 atoms, 360 k-points, spin-polarised): 7.1 min (2,880-point k-mesh for the non-self-consistent bands) and 16 min (9,720-point k-mesh for the non-self-consistent bands) on 4 vCPUs (Intel Xeon).", "Together these used 95 vCPU-minutes."]}}